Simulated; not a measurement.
{"formula": "YCuMg14O16", "space_group": "P4/mmm", "property": "refractive index and optical absorption", "method": {"name": "r²SCAN by independent particles, moved to HSE06's gap, without excitons, local fields, phonons or spin–orbit coupling", "program": "dft", "known_error": "In our tests on 54 crystals with direct gaps over 1.2 eV, it missed the refractive index measured below the gap by 3% on average, while Abbe numbers were about a quarter too high, and absorption near the edge was often only half the measured."}, "notes": ["The onsets share the error of HSE06's gap. In our tests on 80 compounds of Cu or Ag, HSE06 missed the measured gap by 0.35 eV on average, and was usually too narrow.", "The remaining notes are on the crystal's structure and ground state.", "r²SCAN binds monovalent Cu in oxides too weakly against divalent Cu and the metal, by about 0.1 eV for each Cu atom in our test against measurement. So it makes Cu₂O unstable against CuO and Cu, though the real one is stable.", "r²SCAN puts Cu's and Ag's filled d levels too high, so such a compound's gap is typically 0.8 to 1.5 eV too narrow, and can close."], "caution": "Some of these results are doubtful; see the notes after them.", "values": {"refractive_index_at_long_wavelengths": 1.74, "electronic_permittivity": 3.02, "refractive_index_at_589_nm": 1.76, "refractive_index_at_589_nm_by_polarisation": {"across c": 1.75, "along c": 1.77}, "birefringence_at_long_wavelengths": 0.012, "birefringence_at_589_nm": 0.016, "abbe_number": null, "onset_of_direct_absorption_at_1_per_μm_eV": 4.06, "onset_above_band_gap_eV": 1.87, "onset_of_direct_absorption_at_10_per_μm_eV": 6.77, "direct_absorption_at_589_nm_per_μm": 0, "efficiency_of_an_ideal_solar_cell_0.5_μm_thick_by_direct_absorption_percent": 0.3}, "structure": {"cell": {"a": 8.586, "c": 4.268}, "sites": [["Y", "1a", 0, 0, 0], ["Cu", "1c", 0.5, 0.5, 0], ["Mg", "2f", 0, 0.5, 0], ["Mg", "4j", 0.2619, 0.2619, 0], ["Mg", "4m", 0.2652, 0, 0.5], ["Mg", "4o", 0.2563, 0.5, 0.5], ["O", "1b", 0, 0, 0.5], ["O", "1d", 0.5, 0.5, 0.5], ["O", "2e", 0, 0.5, 0.5], ["O", "4k", 0.2495, 0.2495, 0.5], ["O", "4l", 0.2577, 0, 0], ["O", "4n", 0.2347, 0.5, 0]], "relaxed_in": "r²SCAN", "starting_structure": "a calculated one from the Alexandria database"}, "ground_state": {"method": "r²SCAN", "program": "dft", "energy_above_hull_meV_per_atom": 105, "magnetic_order": "none"}, "notes_on_the_results": {"notes": ["Every transition is moved up by 1.58 eV, which makes the least direct gap 3.14 eV, as in HSE06. The band gap in HSE06 is 2.19 eV, and without phonons nothing is absorbed between the two. The calculated cell is nearly 16 copies of a smaller one, whose bands it folds together, so the least direct gap here may be an indirect gap of that smaller cell.", "The transition across r²SCAN's least direct gap, at Γ in this cell's folded zone, is forbidden or nearly so: its Kane energy 2|p|²/m is under 0.01 eV. No transition at that point up to 3.0 eV higher has a mean Kane energy of 1 eV.", "Direct absorption that is under 1 per μm, but can still matter in a thick piece, begins at the least direct gap of 3.14 eV.", "Some polarisation reaches 1 per μm at 3.74 eV, and at 4.39 eV all of them do, a spread of 0.65 eV. By axis, it is first reached at 4.39 eV across c and 3.74 eV along c.", "Up to 10 eV, the mean ε₂, smoothed by 0.1 eV, has a peak of 0.26 at 4.5 eV.", "The mean index rises by 0.0150 from 656 to 486 nm, for an Abbe number of 50.6, which doesn't count, since with phonons the crystal would absorb some of that light across its indirect gap.", "Sunlight (AM1.5G) offers 10.8 mA/cm² above the band gap of 2.19 eV, of which a film 500 nm thick on a mirror, with no reflection at its front, absorbs 0.2 by direct transitions. With only the radiative loss of a perfect absorber with that gap, a film's efficiency would be 0.3%. That is as uncertain as the absorption near the edge.", "The shift exceeds the gap that it corrects, so the strength of the absorption near the edge is uncertain.", "The remaining notes are on the crystal's structure and ground state.", "Learned potentials relaxed some other structures of this formula and put them higher, and DFT didn't calculate them, so one may still be lower."]}, "run_times": {"this_property": ["HSE06 single point (32 atoms, 64 k-points): 40 s on 16 vCPUs (AMD EPYC).", "r²SCAN single point with independent-particle optics (32 atoms, 108 k-points, 215 bands, k·p interpolation between the k-points): 2.0 min on 4 vCPUs (AMD EPYC).", "r²SCAN single point with independent-particle optics (32 atoms, 108 k-points, 1 k-point for the optics, 47 empty bands): 40 s on 4 vCPUs (AMD EPYC).", "Together these used 21 vCPU-minutes."]}}